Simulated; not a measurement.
{"material": "amorphous Sb₅₇In₈Te₃₅", "family": "selector and phase-change alloys", "design": {"base": "Sb", "second": "Te", "second_percent": 35, "third": "In", "third_percent": 8, "fourth": null, "fourth_percent": 0}, "nominal_atomic_percent": {"In": 8.0, "Sb": 57.0, "Te": 35.0}, "method": "One cell of this glass, which learned potentials quenched from the melt and DFT then relaxed. One cell's values scatter about the glass's. The melts were cooled under a load, which was chosen to bring six trial glasses near their measured densities. So fast a quench leaves more disorder than a real glass has, and the composition may really crystallise or unmix. VASP then calculated the cells in r²SCAN+rVV10 at one k-point, without spin. A cell counts as relaxed if no force is over 0.15 eV/Å. A learned potential proposes how the ions follow a strain or a field, and directions in which it slides are pinned. That can leave one cell's modulus a fifth too high. The moduli are Voigt's averages, an upper bound. Neighbours are counted within 0.4 Å of the sum of their covalent radii but not across four-membered rings, and their means are over the atoms. The mean bond length averages each kind of bond's median. The formation energy is from the elements' crystals and molecules, whose runs had their own cutoff and k-meshes, with no correction. The electrons' responses are plain r²SCAN's. The spectrum is of independent electrons on a finer mesh, with the empty bands raised by HSE06's shift. Tauc's line is fitted where α is 100,000 to 400,000 per cm. The index is at 1550 nm, from that spectrum alone. The index leaves out the defects' absorption, below the Tauc gap or under 0.25 eV in r²SCAN. A nearly gapless cell's index can be a fifth from the others'.", "check_against_measurements": {"summary": "Against measurements on chalcogenide films and glasses, this method's mean error, and its root-mean-square error in a change, were: density 3% low and 4% (32 cases, and 1 with no value); Young's modulus 14% low and 20% (32 cases); index 7% high and 11% (18 cases); dielectric constant κ 4% high and 24% (8 cases, and 2 with no value); Tauc gap 22% low and 29% (27 cases). Over amorphous materials of all sorts, they were 1% high and 2% for 50 bond lengths, and 1% high and 13% for 53 coordination numbers. Between like materials the Tauc gap did no better than predicting no change. There were too few cases to judge dielectric constant κ. No formation energy or thermal conductivity was compared.", "properties": {"density": {"bar": "met", "least_change_taken_as_resolved": "10%"}, "Young's modulus": {"bar": "missed, with an error in a change of 20%, against a bar of 13% and 44% for predicting no change", "least_change_taken_as_resolved": "22%"}, "refractive index": {"bar": "missed, with an error in a change of 11%, against a bar of 3.5% and 22% for predicting no change", "least_change_taken_as_resolved": "13%"}, "mean bond length": {"bar": "missed, with an error in a change of 2.7% among films, against a bar of 2% and 22% for predicting no change", "least_change_taken_as_resolved": "4%"}, "mean coordination number": {"bar": "missed, with an error in a change of 13% (15% among films), against a bar of 10% and 69% for predicting no change", "least_change_taken_as_resolved": "17%"}}, "failed": {"Tauc gap, between like materials": "an error in a change of 29%, against a bar of 9% and 24% for predicting no change"}}, "atoms_in_the_cell": {"In": 8, "Sb": 58, "Te": 36}, "density_g_per_cm3": 6.151, "youngs_modulus_gpa": 28.895, "mean_coordination": 2.922, "mean_bond_length_angstrom": 2.915, "formation_energy_ev_per_atom": 0.017, "bulk_modulus_gpa": 21.472, "shear_modulus_gpa": 11.325, "failures": [], "structure_from_the_learned_potential": {"cubic_cell_side_angstrom": 14.834, "positions_angstrom": {"In": [[12.26, 5.773, 5.387], [0.844, 13.336, 1.711], [0.016, 2.311, 11.044], [13.14, 6.28, 11.606], [1.469, 3.179, 6.434], [0.981, 6.116, 10.466], [11.785, 2.707, 1.508], [10.516, 3.053, 12.333]], "Sb": [[11.646, 3.534, 8.152], [3.24, 2.82, 3.074], [2.928, 8.328, 9.98], [5.154, 10.052, 1.643], [10.55, 9.462, 1.192], [7.926, 1.315, 12.048], [11.827, 12.194, 14.533], [13.052, 10.621, 12.474], [9.026, 4.472, 14.591], [8.201, 8.526, 9.207], [2.484, 9.003, 6.646], [9.698, 14.168, 10.627], [2.911, 8.099, 2.216], [3.699, 12.467, 10.256], [8.097, 6.412, 2.096], [7.474, 4.061, 8.199], [1.142, 11.01, 10.156], [12.007, 5.507, 0.816], [7.3, 12.711, 9.766], [0.057, 8.546, 0.562], [5.455, 10.138, 10.019], [11.108, 11.843, 8.924], [12.412, 8.125, 13.815], [10.835, 13.738, 2.557], [0.202, 1.908, 4.137], [1.257, 2.363, 14.486], [5.63, 4.608, 3.186], [12.407, 1.334, 9.909], [6.46, 14.652, 7.802], [11.391, 14.189, 6.69], [3.871, 0.286, 11.637], [12.648, 1.839, 5.801], [12.6, 0.021, 13.631], [1.69, 10.084, 3.957], [10.453, 7.184, 7.649], [0.026, 6.991, 6.64], [3.582, 3.254, 8.353], [1.429, 10.317, 13.531], [3.519, 8.38, 12.963], [10.776, 7.088, 2.913], [9.193, 12.921, 13.279], [6.363, 4.006, 13.523], [5.585, 14.195, 2.988], [1.837, 4.892, 1.14], [8.605, 11.022, 7.748], [9.255, 6.845, 13.003], [10.965, 9.674, 10.774], [3.834, 13.358, 7.498], [12.711, 10.323, 6.673], [6.45, 7.692, 7.003], [9.109, 0.488, 4.414], [9.185, 11.387, 3.061], [13.99, 14.701, 7.976], [8.041, 8.575, 0.106], [14.067, 0.899, 1.137], [13.849, 13.011, 10.414], [3.897, 0.724, 4.98], [4.43, 7.031, 4.439]], "Te": [[14.188, 5.181, 2.623], [13.91, 8.654, 4.444], [2.315, 0.634, 8.802], [14.557, 4.357, 8.398], [13.328, 3.702, 13.138], [10.669, 5.331, 10.3], [4.991, 5.734, 0.566], [7.23, 13.148, 5.145], [0.962, 11.328, 7.327], [5.892, 1.776, 10.096], [2.471, 3.713, 11.304], [5.09, 10.45, 7.087], [12.628, 12.709, 4.642], [13.804, 11.206, 1.811], [1.377, 14.146, 4.487], [4.598, 6.275, 8.699], [9.179, 1.856, 8.0], [1.118, 6.407, 13.71], [6.819, 6.129, 11.698], [7.359, 1.658, 2.503], [2.937, 12.271, 0.137], [4.297, 11.514, 3.903], [3.722, 1.313, 0.737], [6.162, 14.236, 13.269], [1.896, 5.531, 4.84], [6.918, 8.708, 3.608], [10.24, 9.224, 5.597], [10.724, 3.121, 4.134], [0.62, 14.512, 12.31], [8.6, 10.389, 12.247], [13.22, 8.357, 8.816], [5.258, 10.671, 12.967], [8.486, 5.622, 6.032], [7.452, 12.263, 1.079], [10.035, 0.861, 0.084], [5.626, 3.12, 6.199]]}}, "structure_relaxed_by_dft": {"cubic_cell_side_angstrom": 15.029, "positions_angstrom": {"In": [[12.339, 5.643, 5.245], [1.486, 13.485, 1.661], [0.012, 2.289, 11.269], [13.341, 6.352, 11.807], [1.484, 3.429, 6.584], [0.886, 6.24, 10.598], [12.371, 2.851, 1.467], [10.649, 2.821, 12.43]], "Sb": [[11.822, 3.677, 8.238], [3.347, 2.76, 3.255], [2.985, 8.329, 10.329], [5.282, 10.134, 1.939], [10.571, 9.567, 1.223], [7.759, 1.23, 12.523], [12.125, 12.41, 14.848], [13.171, 10.839, 12.621], [9.084, 4.584, 14.673], [8.174, 8.757, 9.454], [2.432, 9.036, 6.712], [9.637, 14.572, 11.1], [3.082, 8.118, 2.276], [3.275, 12.595, 10.438], [8.235, 6.308, 2.009], [7.743, 4.111, 8.187], [0.57, 10.856, 9.85], [12.107, 5.722, 0.771], [7.492, 12.89, 10.02], [0.193, 8.663, 0.391], [5.418, 10.735, 10.447], [11.158, 12.161, 8.947], [12.678, 8.283, 13.952], [10.781, 13.688, 2.642], [0.305, 2.047, 4.298], [1.385, 2.345, 14.71], [5.775, 4.515, 3.353], [12.745, 1.446, 9.844], [6.598, 14.89, 8.135], [11.687, 14.524, 6.584], [3.823, 0.17, 11.719], [12.774, 2.063, 5.764], [12.873, 0.026, 13.942], [1.537, 9.907, 4.002], [10.432, 7.46, 8.104], [14.852, 7.3, 6.408], [3.676, 3.372, 8.432], [1.569, 10.221, 13.387], [3.65, 8.179, 13.214], [10.849, 7.193, 2.907], [9.397, 13.191, 13.726], [6.397, 4.152, 13.644], [5.677, 14.266, 3.232], [1.932, 4.847, 1.183], [8.606, 11.219, 7.909], [9.347, 7.022, 13.153], [11.105, 9.966, 10.83], [3.969, 13.58, 7.803], [12.722, 10.646, 6.845], [6.368, 7.952, 7.31], [9.167, 0.454, 4.486], [9.195, 11.333, 3.142], [14.251, 14.863, 7.973], [8.047, 8.571, 0.21], [14.471, 0.841, 1.192], [13.837, 13.17, 10.39], [3.904, 0.631, 5.165], [4.488, 6.969, 4.537]], "Te": [[14.321, 5.13, 2.568], [13.895, 8.855, 4.171], [2.422, 0.748, 8.828], [14.71, 4.781, 8.336], [13.463, 3.727, 13.265], [10.833, 5.456, 10.529], [4.99, 5.616, 0.674], [7.301, 13.304, 5.369], [1.097, 11.544, 7.163], [5.952, 1.777, 10.371], [2.412, 3.801, 11.244], [5.152, 10.479, 7.05], [12.838, 12.971, 4.503], [14.328, 11.454, 1.594], [1.335, 14.432, 4.617], [4.599, 6.395, 8.98], [9.446, 1.858, 8.133], [1.186, 6.321, 13.895], [6.913, 6.303, 11.849], [7.519, 1.485, 2.454], [3.218, 12.215, 14.619], [3.821, 11.935, 3.634], [3.746, 1.214, 0.941], [5.951, 14.249, 13.485], [1.69, 5.708, 4.807], [6.876, 8.69, 3.854], [10.43, 9.339, 5.815], [10.878, 3.065, 3.924], [0.656, 14.592, 12.213], [8.902, 10.682, 12.545], [13.551, 8.813, 9.023], [5.503, 10.589, 13.277], [9.057, 5.724, 6.26], [7.542, 12.434, 1.177], [10.472, 1.047, 0.092], [5.857, 3.112, 6.28]]}}, "run_times": ["melt and quench on a learned NEP in LAMMPS, and an anneal on PET-MAD-S 1.6, 6 runs (98 to 102 atoms): 681 to 1,053 s each on 4 vCPUs (Intel Xeon).", "r²SCAN+rVV10 relaxation in VASP, 5 runs (98 to 102 atoms): 1,166 to 2,043 s each on 16 vCPUs (AMD EPYC, Intel Xeon).", "a step, with no result, 3 runs: 60 to 104 s each on 16 vCPUs (AMD EPYC, Intel Xeon).", "r²SCAN+rVV10 elastic constants in VASP, 5 runs (98 to 102 atoms): 1,023 to 1,895 s each on 16 vCPUs (AMD EPYC, Intel Xeon).", "HSE06 levels in VASP, 3 runs (98 to 102 atoms): 182 to 303 s each on 16 vCPUs (AMD EPYC, Intel Xeon).", "r²SCAN optical spectrum in VASP, 3 runs (98 to 102 atoms): 503 to 982 s each on 16 vCPUs (AMD EPYC)."]}